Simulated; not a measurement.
{"formula": "Sc2VInN", "space_group": "P4/mmm", "property": "optical response and colour of a metal", "method": {"name": "r²SCAN", "program": "dft", "known_error": "In our tests on 21 metals, its reflectance near 633 nm missed the measured one by 4 percentage points in the median, but by 19 to 28 in copper, TiN and AuAl₂, and in an earlier test by 38 in VN."}, "notes": ["The spectrum is that of independent particles, without local fields or spin–orbit coupling. The free electrons' damping isn't calculated, but taken as 0.1 eV. The transitions between bands are smeared by 0.1 eV, and their lifetimes, which would smooth peaks and dips, are left out.", "A reflectance is a flat surface's at normal incidence, and the colour is that of its mirror reflection in daylight. They and ε are means over polarisations. The film is free-standing and has that mean ε, and the sunlight is AM1.5G. The sphere is far smaller than the wavelength, and a value for a range is a mean over photon energy. The dip is the lowest clear local minimum from 390 to 750 nm, and its place is only rough.", "These are the figures of the magnetic order that is given, and can change much with that order. The plasma energy and colour can be far off if the moments are false.", "The lowest plasmon is taken as the first energy at which ε₁ rises through zero with an ε₂ under 2, or under 5 if that zero is sharp. The strongest peak of energy loss can lie far higher. Over 8 eV ε₁ often grazes zero, so the plasmon can be many eV wide, and another zero could have counted. Its energy hasn't been tested against measurement.", "The remaining notes are on the crystal's structure and ground state.", "r²SCAN can give a metal moments that are too large, or that the real one lacks, and can choose the wrong order."], "structure": {"cell": {"a": 4.432, "c": 4.167}, "sites": [["Sc", "2e", 0, 0.5, 0.5], ["V", "1a", 0, 0, 0], ["In", "1c", 0.5, 0.5, 0], ["N", "1b", 0, 0, 0.5]], "relaxed_in": "r²SCAN", "starting_structure": "a calculated one from the Alexandria database"}, "values": {"unscreened_plasma_energy_of_free_electrons_eV": 2.43, "polarisation_of_plasmon_and_onset": "none, as they are those of the mean ε", "lowest_plasmon_eV": 14.23, "interband_onset_eV": null, "reflectance_percent": {"450 nm": 43, "550 nm": 53, "633 nm": 50, "650 nm": 49}, "permittivity_at_633_nm": {"ε1": 13, "ε2": 21}, "dip_in_reflectance": {"wavelength_nm": 450, "reflectance_percent": 43}, "interband_ε2": {"0.5 eV": 15, "0.75 eV": 20, "1 eV": 26, "1.25 eV": 17, "1.5 eV": 12, "2 eV": 22, "3 eV": 14, "5 eV": 6.8}, "colour_CIELAB": {"L*": 77, "a*": -3, "b*": 8, "C*": 9}, "sunlight_absorbed_by_an_opaque_piece_percent": 53, "daylight_through_a_10_nm_film_percent": 22, "width_of_hyperbolic_range_eV": 0.0, "absorption_of_a_small_sphere_in_water_um2_per_um3": {"400 to 700 nm": 13, "700 to 1350 nm": 5.2}, "mean_interband_ε2_from_800_to_2500_nm": 19}, "ground_state": {"method": "r²SCAN", "program": "dft", "energy_above_hull_meV_per_atom": 38, "magnetic_order": "antiferromagnetic"}, "notes_on_the_results": {"notes": ["The mean ε₁ first rises through zero at 0.40 eV, but with an ε₂ of 20 that is too damped to count as a plasmon. The lowest zero that is sharp, or has little loss, is the plasmon at 14.23 eV.", "Up to 8 eV, the mean ε₂ of the transitions between bands has local peaks of 26 at 1.0 eV, 23 at 2.1 eV and 8.0 at 5.8 eV. It is already over 1 at 0.3 eV, the lowest energy that is looked at, so no onset is given. A clear window, in which it stays under 1 just above the plasmon, is looked for only where the plasmon lies under 5 eV.", "At 633 nm, depending on the polarisation, it reflects 49% across c and 52% along c, a contrast of 3 points.", "Between 0.5 and 5 eV, a small sphere of it in water absorbs with its most prominent peak at 1.44 eV, where its cross-section for each volume is 6.9 μm² per μm³ and ε is 2.5 + 12i for the polarisation that absorbs most. By 5 eV that cross-section has risen further, to 64. The sphere's plasmon needs ε₁ near −3.5 and a small ε₂.", "From 3.87 eV to 5.49 eV, ε₁ is negative for one polarisation and positive for another, and that is the widest of several such stretches. But to count as hyperbolic it has to be larger in size than ε₂ in both, and no such range is 0.05 eV wide. Within that stretch it comes nearest at 5.08 eV, where ε is −1.4 + 6.7i across c and 2.1 + 6.3i along c."]}, "run_times": {"this_property": ["r²SCAN single point with independent-particle optics (10 atoms, 512 k-points, 134 bands, k·p interpolation between the k-points, spin-polarised): 4.7 min on 4 vCPUs (Intel Xeon)."]}}